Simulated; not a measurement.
{"formula": "AgGa3Al3", "space_group": "P-1", "property": "orbital make-up of the electronic states", "method": {"name": "r²SCAN, with Löwdin's projections of the states", "program": "our DFT code", "known_error": "In our tests on 61 crystals, our DFT code and VASP agreed within 0.05 eV on a centre and 1 point on a share nine times in ten, but another choice of orbitals often changes a share by 10 to 60% of itself, and typically moves a centre by 0.1 eV, or by 0.3 for an early metal's d and 0.7 for a metal's p."}, "notes": ["Our DFT code projects the states on free atoms' orbitals, made orthogonal by Löwdin's method, and our own script averages over energy, so counts and shares are approximate.", "A shell's centre is the mean energy of the middle 80% of its filled states, over all its element's atoms, and its marks are the means around their 10% and 90% points. Its count includes its share of the bonds, so a formally empty shell has one too.", "Energies are from the Fermi level, and states are counted down to −12 eV, or −17 for Ga 4s, Ga 4p and Al 3p. A shell may have gaps between its marks, so its centre is a mean and needn't be a level. Weight in a distant band can pull a mark far out, and the centre too.", "Densities of states are of both spins, and are converged to about 5%, except beside narrow peaks and in dips. Those at the Fermi level are averaged over about 0.1 eV, so beside a steep edge they take in its tail.", "The rest of the states lies in shells that aren't named, such as most elements' outer s, or in no orbital, as between the atoms. Most metals' empty p shells aren't projected on, so their neighbours' counts and shares take in part of that weight."], "structure": {"cell": {"a": 5.031, "b": 7.631, "c": 7.447, "alpha": 60.75, "beta": 70.69, "gamma": 76.99}, "sites": [["Ag", "2i", 0.2273, 0.3077, 0.2979], ["Ga", "2i", 0.2395, 0.0262, 0.1462], ["Ga", "2i", 0.2592, 0.1821, 0.7139], ["Ga", "2i", 0.2618, 0.7356, 0.0042], ["Al", "2i", 0.2485, 0.4622, 0.8576], ["Al", "2i", 0.2529, 0.6023, 0.4273], ["Al", "2i", 0.257, 0.8883, 0.5757]], "relaxed_in": "r²SCAN", "starting_structure": "a calculated one from the Alexandria database"}, "values": {"filled_shells": {"Ag 4d": {"electrons_per_atom": 9.7, "centre_eV": -5.91, "lower_mark_eV": -6.9, "upper_mark_eV": -4.3}, "Ga 4s": {"electrons_per_atom": 1.2, "centre_eV": -5.59, "lower_mark_eV": -10.4, "upper_mark_eV": -1.0}, "Ga 4p": {"electrons_per_atom": 2.0, "centre_eV": -4.49, "lower_mark_eV": -9.3, "upper_mark_eV": -0.8}, "Al 3p": {"electrons_per_atom": 2.0, "centre_eV": -4.6, "lower_mark_eV": -9.2, "upper_mark_eV": -0.9}}, "states_at_the_fermi_level_per_eV_per_atom": 0.34, "mean_states_per_eV_per_atom_in_ranges_from_the_fermi_level": {"−1.5 to 0 eV": 0.33, "−0.3 to 0 eV": 0.34, "0 to 0.3 eV": 0.34, "0 to 1.5 eV": 0.37}, "shares_at_the_fermi_level_percent": {"Ga 4p": 29, "Al 3p": 28, "Ga 4s": 16, "Ag 4d": 3, "the rest": 23}, "states_at_the_fermi_level_per_eV_per_atom_of_its_element": {"Ag 4d": 0.078, "Ga 4s": 0.13, "Ga 4p": 0.23, "Al 3p": 0.23}}, "ground_state": {"method": "r²SCAN", "program": "our DFT code", "energy_above_hull_meV_per_atom": 107, "magnetic_order": "none"}, "notes_on_the_results": {"notes": ["Within 1.5 eV of the Fermi level the density of states, per eV and atom and averaged over about 0.1 eV, is highest (0.40) at the upper end of that range. Within 1.5 eV of the Fermi level it is lowest (0.30) at −1.30 eV."]}, "run_times": {"this_property": ["Our DFT code, r²SCAN single point with density of states (14 atoms, 288 k-points, 1,540-point k-mesh for the density of states): 81 s on 16 vCPUs (AMD EPYC)."]}}